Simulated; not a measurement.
{"material": "amorphous La₆₃Zr₁₆Hf₁₂Ti₉ oxide", "nominal_atomic_percent": {"Hf": 4.47, "La": 23.46, "O": 62.76, "Ti": 3.35, "Zr": 5.96}, "how_its_cells_were_made": "The learned potential PET-MAD-S 1.6 cooled 6 melts of about 102 atoms (starting temperature 3600 to 4100 K) at 80 to 90 K/ps, with its pressure corrected to DFT's, to 45% of their starting temperature, and then to 300 K in a few ps. VASP, in r²SCAN+rVV10 without spin, then relaxed each glass's atoms and volume at 0 K. Springs kept the hot anions from pairing. So fast a quench leaves more disorder than a real glass has, and the composition may really crystallise or unmix.", "cells": 6, "density": {"method": "The volume that VASP's r²SCAN+rVV10 gave after the learned potential's quench.", "known_error": "It was 4% from the measured density (root mean square) in 45 oxide glasses and dense films.", "g_per_cm3": 6.31}, "thermal_conductivity": {"method": "Calculated by the harmonic theory of Allen and Feldman, in r²SCAN+rVV10 without spin, by our plane-wave PAW DFT code. That relaxed each cell's atoms again at its volume, to 0.003 eV/Å, and found its force constants by perturbation theory, at 500 eV and Γ. They were interpolated to 4×4×4 wavevectors, with the long-ranged forces of the Born charges. A mode's diffusivity sums its couplings to the others by the heat flux, and we gave that sum's delta function a Gaussian's standard deviation of 0.88 to 0.91 meV, which is four spacings of the lower half of the modes. The modes have Bose–Einstein statistics, and the structure is frozen at every temperature. Anharmonicity, the long free paths of sound waves, any electrons' heat and a film's interfaces are left out.", "known_error": "It usually reads low, and it failed its check on films. For about 55 bulk oxide glasses at room temperature, it gave a median 0.8 of the measured value, and 0.65 to 1.1 for eight in ten. About a quarter of those were measured as diffusivities, which we multiplied by our own heat capacities. For 19 oxide and nitride films the median was 0.8 too, but that range was 0.5 to 1.6, and it predicted the changes between one laboratory's films no better than assuming none. In–Zn and In–Ga–Zn oxides read 0.45 to 0.75, and no oxide of Hf or Zr could be checked. Other temperatures are nearly unchecked, and the cold values can be much lower still, as Si₃N₄'s was at 100 K.", "numerical_tests": "In tests on three to fourteen oxide cells each, other k-points, a higher cutoff or HSE06 moved the value at 300 K by under 2%. Twice the atoms moved Al₂O₃'s by 2%, and SiO₂'s by −1 ± 8%. VASP's force constants, with our own sum, agreed within 3% in two cells.", "cautions": ["Some of these results are doubtful; see the notes after them."], "at_300_k_w_per_m_k": 0.759, "its_standard_error_over_the_cells": 0.01, "by_cell_at_300_k_w_per_m_k": {"1": 0.754, "2": 0.804, "3": 0.737, "4": 0.743, "5": 0.75, "6": 0.763}, "thermal_diffusivity_at_300_k_mm2_per_s": 0.34, "by_temperature_w_per_m_k": {"100 K": 0.417, "150 K": 0.556, "200 K": 0.651, "250 K": 0.715, "300 K": 0.759, "400 K": 0.81, "500 K": 0.838, "600 K": 0.854}, "notes_on_the_results": {"cautions": ["In cell 1, the Bragg reflections are near or over our limit for a glass, so there may be some crystalline order."]}}, "minimum_thermal_conductivity": {"method": "Cahill and Pohl's formula, for comparison, with the speeds of sound from Voigt's averages of VASP's r²SCAN+rVV10 elastic constants. For those a learned potential proposed how the ions follow a strain.", "known_error": "For about 75 oxides and nitrides, the value at 300 K was a median 1.0 times the measured one, and 0.7 to 1.6 for eight in ten. Such cells' Young's moduli average about a fifth under the measured ones, so the speeds are probably a tenth low.", "longitudinal_and_transverse_speeds_km_per_s": [4.79, 2.44], "at_300_k_w_per_m_k": 0.8, "at_high_temperature_w_per_m_k": 0.88}, "thermodynamics": {"method": "Our harmonic sums over the same r²SCAN+rVV10 modes of our DFT code, at constant volume.", "known_error": "They weren't checked against measurements. They leave out anharmonicity, expansion, the glass transition and the configurational entropy.", "heat_capacity_j_per_g_k": {"100 K": 0.168, "150 K": 0.241, "200 K": 0.293, "250 K": 0.329, "300 K": 0.353, "400 K": 0.383, "500 K": 0.399, "600 K": 0.409}, "vibrational_entropy_at_300_k_j_per_k_and_mole_of_atoms": 23.7, "zero_point_energy_mev_per_atom": 56.5}, "vibrations": {"method": "Our sums over the same harmonic r²SCAN+rVV10 modes and Allen–Feldman diffusivities of our DFT code, with the cells pooled. A participation ratio is 1 where all atoms share a mode's energy equally.", "known_error": "They weren't checked against measurements. In four cells of various glasses, VASP's wavenumbers agreed within about 5 cm⁻¹ (root mean square). So small a cell describes the lowest band poorly, and overstates a localised mode's participation ratio.", "columns": ["per cent of the modes", "their mean diffusivity in mm²/s", "per cent of the conductivity at 300 K", "their mean participation ratio at Γ", "per cent of the infrared intensity at Γ, by the Born charges of every cell"], "by_wavenumber_per_cm": {"0 to 50": [2.7, 0.753, 7.2, 0.21, 0.4], "50 to 100": [10.5, 0.477, 17.9, 0.25, 1.6], "100 to 150": [11.8, 0.401, 16.6, 0.3, 4.1], "150 to 200": [10.5, 0.316, 11.2, 0.39, 8.3], "200 to 250": [9.7, 0.256, 8.1, 0.4, 12.2], "250 to 300": [9.2, 0.275, 7.9, 0.36, 16.3], "300 to 350": [9.0, 0.294, 7.8, 0.36, 17.5], "350 to 400": [7.9, 0.295, 6.4, 0.34, 10.8], "400 to 450": [6.8, 0.282, 4.9, 0.32, 7.6], "450 to 500": [5.8, 0.294, 4.1, 0.29, 5.1], "500 to 550": [4.9, 0.317, 3.4, 0.28, 4.7], "550 to 600": [3.6, 0.301, 2.2, 0.26, 4.0], "600 to 650": [2.3, 0.318, 1.3, 0.2, 2.6], "650 to 700": [2.3, 0.177, 0.7, 0.15, 1.6], "700 to 750": [2.0, 0.129, 0.4, 0.09, 1.9], "750 to 800": [1.0, 0.079, 0.1, 0.05, 1.1], "800 to 850": [0.2, 0.013, 0.0, 0.03, 0.2]}}, "dielectric_response": {"method": "Perturbation theory in r²SCAN+rVV10 by our DFT code, on a shifted 2×2×2 mesh, with the ions' part from the harmonic modes at Γ. One soft mode can dominate that part in a cell, so these are medians over every cell.", "known_error": "These weren't themselves checked against measurements. In 356 oxide cells both constants were a median 2% above those of a method in VASP, whose static constant erred by about 25% against measured oxides. That one was 1.6 to 1.8 times too high for five of nine films with much La or Zr, and only 0.4 to 0.6 of the four highest measured constants, those of Nb₂O₅, SrTa₂O₆, LaLuO₃ and a bismuth borate.", "electronic_dielectric_constant": 4.33, "static_dielectric_constant": 25.9, "mean_born_charges_e": {"Hf": 4.84, "La": 4.16, "O": -2.6, "Ti": 4.33, "Zr": 4.94}}, "run_times": ["r²SCAN+rVV10 relaxation, perturbation theory with a field and Allen–Feldman sums in our DFT code, 6 runs (102 atoms): 714 to 836 s each on 16 vCPUs (AMD EPYC)."]}